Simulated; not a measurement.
{"material": "amorphous SiO₂/largely crystalline HfO₂ with an oxide layer of 75% Hg and 25% Ta", "family": "dipole layers between amorphous silica and largely crystalline hafnia", "design": {"dopant": "Hg", "codopant": "Ta", "share": 25}, "added_cations_1e14_per_cm2": {"Hg": 5.44, "Ta": 1.81}, "method": "Learned potentials made this structure. NEP89 quenched the two films, and PET-MAD relaxed them, and then, with every mass set to 25 u, melted the middle of the stack at 5000 K, held it at 3200 K for 4.5 ps, cooled it to 1400 K in 9 ps and then to 100 K, and relaxed it. r²SCAN at 500 eV (PAW, Γ point, dipole correction) then relaxed it for up to 12 steps, towards 0.12 eV/Å. Atoms tagged 0 stayed where the potentials put them, and those tagged 2 moved as one body. The undoped stacks' and crystalline oxides' values were calculated beforehand in the DFT code, with the same PAW files. A threshold shift is the vacuum step of a blank, which is the same stack with a layer of HfO₂, less this stack's.", "check_against_measurements": "This method missed its check: for six elements, differences between mean shifts were 0.32 V off, where 0.25 was allowed and predicting no change gives 0.44. That supports a large change's direction, and not its size. The other quantities are unchecked. No measured shift was compared for Hg.", "limits": "There is no silicon channel, gate metal or fixed charge, and the layer was put at the interface by hand. The potentials have no explicit long-range electrostatics. PET-MAD's energies favour large dipoles more than r²SCAN's do, so it probably exaggerates differences between layers. The slab's free faces can set its gap. The melt's height is fixed by an assumed volume for each oxide, which the added thickness mostly repeats.", "note": "This is one small glass. Its step scatters from glass to glass by 0.6 to 1.2 V, depending on the layer, so only the mean of many is a prediction. A state's shares are as the DFT code divides it among the atoms, and another division would give other shares.", "zero_of_the_shifts": "The blank only adds HfO₂ to HfO₂, which should shift nothing, yet its vacuum step lies 0.26 ± 0.05 V from that of the stack with no layer, for an unknown cause. So the zero of these shifts is unsure by about that much, and those from the blank were mostly more negative than the measured ones.", "left_out_of_the_mean_because": "the gap was under 0.2 eV", "r2SCAN": {"vacuum_step_hafnia_less_silica_eV": -1.614, "slab_gap_eV": 0.015, "highest_filled_state_shares": {"O": 0.9, "Si": 0.01, "Hf": 0.03, "Hg": 0.06, "Ta": 0.0}, "lowest_empty_state_shares": {"O": 0.94, "Si": 0.0, "Hf": 0.04, "Hg": 0.02, "Ta": 0.0}, "threshold_shift_V": 0.248, "largest_force_left_eV_per_angstrom": 0.09, "dopants": {"Hg": {"effective_coordination_number": 2.35, "oxygen_bond_angstrom": 2.15, "share_of_its_oxygens_on_Si": 0.64, "share_of_its_oxygens_on_Hf": 0.5}, "Ta": {"effective_coordination_number": 5.49, "oxygen_bond_angstrom": 1.966, "share_of_its_oxygens_on_Si": 0.36, "share_of_its_oxygens_on_Hf": 0.64}}, "Si_O_Si_bridges": 42, "oxygens_on_one_Si": 13, "O_O_bonds": 0}, "structure_from_the_learned_potentials": {"cell_angstrom": [10.5, 10.5, 30.0], "elements": "O O O O O Si Si O Si Si Si Si O O O O O O Si O O O Si O Si Si O Si Si O O O O O O Si O O O O Si O O O O Si Si Si O O O Si Si Si O O O O O O O Si O O O Si O O Si Si O O Hf O O O Hf Hf O O O O Hf O O Hf O O Hf O Hf O O O Hf O O O O O Hf Hf O O O O O O O Hf O O O O O O O Hf Hf Hf Hf O O O O O Hf O O Hf Hf O O Hf Hf O O Hf Hf O Hf Hf O O Hg O Hg O O Hg O O O O O Hg Ta Ta O O Hg Hg O", "tags": "0001110111010010110000111011001110100011000101001010110000100111100011111221121121211121112222111222211222222112111211222111222222121121121112211111111111111111111", "positions_angstrom": [[0.65, 7.372, 8.951], [7.923, 1.244, 9.18], [8.606, 9.774, 6.167], [2.462, 2.453, 16.225], [1.3, 6.186, 14.048], [7.589, 6.948, 10.346], [7.054, 9.508, 6.61], [6.242, 7.547, 11.018], [7.982, 2.834, 9.552], [5.04, 6.912, 11.963], [3.577, 5.791, 7.542], [3.09, 8.652, 16.053], [9.646, 9.429, 8.475], [1.666, 3.479, 5.615], [8.917, 7.892, 10.473], [0.365, 2.667, 7.713], [1.033, 3.757, 12.697], [1.331, 6.013, 11.313], [6.63, 6.561, 7.345], [2.725, 1.775, 7.236], [2.504, 6.864, 6.943], [7.392, 6.573, 8.79], [2.456, 2.755, 12.079], [5.528, 0.306, 10.209], [5.065, 9.322, 13.831], [6.426, 0.661, 8.917], [3.87, 1.963, 11.474], [8.142, 5.455, 12.746], [10.016, 9.482, 6.906], [9.395, 3.806, 5.842], [9.178, 3.099, 10.583], [7.849, 5.555, 11.135], [3.465, 7.102, 16.288], [0.58, 0.2, 6.724], [5.094, 0.04, 12.778], [1.262, 1.297, 7.726], [8.175, 3.65, 8.155], [7.003, 2.709, 5.916], [6.444, 2.947, 10.027], [4.596, 7.991, 13.06], [0.353, 3.848, 6.566], [1.536, 0.612, 9.155], [5.041, 6.431, 7.634], [1.391, 1.485, 11.61], [3.737, 4.37, 6.796], [0.791, 5.391, 12.728], [5.783, 1.675, 6.225], [3.136, 2.977, 6.231], [3.974, 9.541, 15.007], [4.432, 2.27, 5.498], [5.577, 4.024, 17.252], [7.929, 3.869, 6.569], [2.715, 5.57, 10.578], [1.638, 0.14, 10.68], [6.676, 9.743, 8.182], [6.801, 7.912, 6.44], [5.627, 1.62, 7.86], [6.175, 0.134, 5.783], [9.723, 5.643, 12.839], [0.434, 5.36, 7.183], [0.163, 8.031, 6.49], [10.201, 8.508, 9.697], [0.519, 9.439, 10.788], [3.818, 6.682, 10.928], [1.546, 8.813, 15.588], [0.928, 6.899, 7.396], [2.892, 5.455, 8.973], [7.207, 5.324, 6.458], [4.425, 0.465, 11.365], [3.551, 2.902, 15.051], [2.95, 4.078, 11.176], [0.051, 6.957, 17.232], [9.291, 5.071, 17.182], [1.656, 0.136, 22.489], [10.4, 8.241, 24.499], [6.968, 6.386, 20.737], [6.986, 7.786, 18.904], [3.403, 1.552, 22.972], [3.428, 9.301, 17.507], [8.499, 6.284, 18.699], [6.904, 0.183, 24.444], [8.244, 1.269, 18.54], [10.401, 6.801, 22.976], [5.305, 3.622, 19.792], [0.348, 4.036, 16.323], [8.921, 5.2, 20.377], [5.151, 7.916, 22.686], [0.275, 9.803, 19.503], [3.594, 8.008, 19.232], [1.763, 1.878, 18.766], [5.152, 9.389, 24.074], [8.663, 5.387, 22.49], [3.402, 0.183, 24.445], [8.649, 7.913, 22.688], [1.646, 0.601, 20.287], [3.052, 4.855, 17.966], [8.025, 3.598, 17.001], [6.898, 8.242, 24.502], [5.152, 2.667, 22.682], [6.904, 5.432, 24.445], [5.152, 4.138, 24.073], [1.539, 3.634, 17.937], [7.792, 3.974, 13.343], [10.405, 5.432, 24.449], [3.402, 5.434, 24.447], [3.403, 8.243, 24.5], [8.663, 0.136, 22.49], [1.654, 5.386, 22.49], [10.404, 0.181, 24.447], [10.397, 7.842, 19.123], [1.778, 7.504, 19.042], [8.653, 2.664, 22.687], [9.257, 8.614, 14.744], [7.379, 8.218, 17.036], [2.862, 2.515, 13.658], [1.652, 7.914, 22.689], [8.862, 6.198, 15.549], [0.237, 7.343, 15.3], [3.401, 6.803, 22.974], [6.9, 6.803, 22.976], [1.653, 9.388, 24.075], [6.006, 6.319, 15.757], [7.894, 3.661, 19.935], [10.359, 1.45, 20.89], [5.157, 0.14, 22.489], [10.404, 2.991, 24.497], [8.653, 9.387, 24.075], [6.901, 2.993, 24.498], [1.655, 2.664, 22.685], [1.655, 4.137, 24.074], [8.777, 0.36, 20.126], [3.405, 2.992, 24.499], [6.905, 1.057, 20.857], [5.193, 5.405, 20.378], [6.902, 1.554, 22.974], [10.224, 6.773, 20.813], [8.445, 8.882, 19.676], [8.656, 4.138, 24.074], [5.027, 0.337, 20.344], [7.466, 6.734, 13.442], [6.789, 2.76, 18.544], [10.404, 1.551, 22.973], [5.154, 5.388, 22.488], [3.667, 6.668, 20.815], [6.616, 3.482, 15.038], [3.446, 1.518, 20.915], [9.535, 0.097, 14.263], [4.943, 2.111, 15.277], [5.175, 6.55, 18.565], [5.616, 4.013, 11.44], [5.566, 8.977, 19.664], [10.438, 4.504, 18.91], [6.519, 9.096, 14.497], [3.765, 4.507, 15.233], [5.43, 1.173, 18.569], [9.44, 2.194, 12.4], [4.473, 5.446, 16.74], [7.358, 7.507, 15.237], [3.174, 9.686, 20.193], [3.103, 10.043, 11.031], [0.142, 2.522, 14.863], [3.766, 0.985, 17.248], [5.251, 5.5, 12.724]]}, "structure_after_r2SCAN": {"cell_angstrom": [10.5, 10.5, 30.0], "elements": "O O O O O Si Si O Si Si Si Si O O O O O O Si O O O Si O Si Si O Si Si O O O O O O Si O O O O Si O O O O Si Si Si O O O Si Si Si O O O O O O O Si O O O Si O O Si Si O O Hf O O O Hf Hf O O O O Hf O O Hf O O Hf O Hf O O O Hf O O O O O Hf Hf O O O O O O O Hf O O O O O O O Hf Hf Hf Hf O O O O O Hf O O Hf Hf O O Hf Hf O O Hf Hf O Hf Hf O O Hg O Hg O O Hg O O O O O Hg Ta Ta O O Hg Hg O", "tags": "0001110111010010110000111011001110100011000101001010110000100111100011111221121121211121112222111222211222222112111211222111222222121121121112211111111111111111111", "positions_angstrom": [[0.65, 7.372, 8.951], [7.923, 1.244, 9.18], [8.606, 9.774, 6.167], [2.907, 2.541, 16.278], [1.592, 6.118, 14.002], [7.668, 6.941, 10.333], [7.054, 9.508, 6.61], [6.365, 7.516, 11.106], [8.025, 2.824, 9.531], [5.171, 6.881, 12.04], [3.577, 5.791, 7.542], [3.478, 8.808, 16.22], [9.646, 9.429, 8.475], [1.666, 3.479, 5.615], [8.961, 7.912, 10.474], [0.365, 2.667, 7.713], [1.088, 3.776, 12.587], [1.486, 6.056, 11.279], [6.63, 6.561, 7.345], [2.725, 1.775, 7.236], [2.504, 6.864, 6.943], [7.392, 6.573, 8.79], [2.555, 2.783, 12.09], [5.564, 0.334, 10.232], [5.351, 9.293, 13.852], [6.426, 0.661, 8.917], [3.967, 1.941, 11.635], [8.379, 5.485, 12.704], [10.016, 9.482, 6.906], [9.395, 3.806, 5.842], [9.252, 3.07, 10.542], [8.005, 5.549, 11.116], [4.023, 7.362, 16.799], [0.58, 0.2, 6.724], [5.223, -0.029, 12.773], [1.262, 1.297, 7.726], [8.175, 3.65, 8.155], [7.003, 2.709, 5.916], [6.501, 2.992, 10.059], [4.767, 7.95, 13.176], [0.353, 3.848, 6.566], [1.536, 0.612, 9.155], [5.041, 6.431, 7.634], [1.494, 1.487, 11.641], [3.737, 4.37, 6.796], [0.974, 5.415, 12.676], [5.783, 1.675, 6.225], [3.136, 2.977, 6.231], [4.457, 9.578, 15.174], [4.432, 2.27, 5.498], [6.011, 3.981, 17.16], [7.929, 3.869, 6.569], [2.851, 5.558, 10.569], [1.69, 0.144, 10.676], [6.676, 9.743, 8.182], [6.801, 7.912, 6.44], [5.627, 1.62, 7.86], [6.175, 0.134, 5.783], [9.937, 5.799, 12.808], [0.434, 5.36, 7.183], [0.163, 8.031, 6.49], [10.236, 8.527, 9.688], [0.565, 9.449, 10.793], [3.983, 6.623, 10.975], [2.027, 8.745, 15.52], [0.928, 6.899, 7.396], [2.892, 5.455, 8.973], [7.207, 5.324, 6.458], [4.487, 0.444, 11.41], [3.82, 3.093, 15.011], [3.078, 4.061, 11.157], [0.625, 6.997, 17.164], [9.807, 5.151, 17.162], [2.331, 0.226, 22.45], [11.075, 8.331, 24.46], [7.593, 6.558, 20.736], [7.577, 7.859, 18.879], [4.078, 1.642, 22.933], [3.576, 9.638, 17.612], [9.133, 6.404, 18.686], [7.58, 0.272, 24.404], [8.946, 1.487, 18.618], [11.076, 6.891, 22.936], [5.819, 3.613, 19.767], [0.804, 4.055, 16.318], [9.529, 5.295, 20.358], [5.827, 8.005, 22.646], [0.862, 9.859, 19.466], [4.164, 8.046, 19.077], [2.362, 1.959, 18.813], [5.828, 9.478, 24.035], [9.338, 5.477, 22.45], [4.077, 0.273, 24.406], [9.324, 8.003, 22.648], [2.309, 0.598, 20.254], [3.546, 4.902, 18.055], [8.491, 3.715, 17.042], [7.574, 8.331, 24.463], [5.827, 2.757, 22.643], [7.579, 5.522, 24.405], [5.828, 4.228, 24.033], [2.044, 3.645, 17.951], [8.085, 4.001, 13.328], [11.08, 5.522, 24.41], [4.078, 5.523, 24.408], [4.078, 8.333, 24.46], [9.338, 0.225, 22.45], [2.33, 5.475, 22.451], [11.08, 0.271, 24.408], [10.955, 7.916, 19.06], [2.325, 7.492, 19.164], [9.328, 2.754, 22.648], [9.633, 8.662, 14.682], [7.868, 8.289, 16.986], [2.918, 2.78, 13.718], [2.327, 8.004, 22.649], [9.275, 6.268, 15.553], [0.628, 7.382, 15.212], [4.076, 6.893, 22.935], [7.575, 6.892, 22.936], [2.328, 9.478, 24.035], [6.379, 6.409, 15.787], [8.106, 3.986, 19.986], [11.036, 1.5, 20.868], [5.832, 0.23, 22.45], [11.079, 3.081, 24.457], [9.328, 9.477, 24.035], [7.576, 3.082, 24.459], [2.33, 2.754, 22.646], [2.33, 4.227, 24.035], [9.456, 0.419, 20.15], [4.08, 3.082, 24.46], [7.54, 1.13, 20.79], [5.872, 5.457, 20.374], [7.577, 1.644, 22.934], [10.807, 6.845, 20.763], [9.028, 8.986, 19.613], [9.331, 4.227, 24.034], [5.648, 0.338, 20.319], [7.692, 6.715, 13.465], [7.384, 2.785, 18.538], [11.079, 1.641, 22.933], [5.829, 5.478, 22.449], [4.361, 6.734, 20.734], [6.974, 3.758, 15.103], [4.112, 1.551, 20.854], [9.827, 0.164, 14.224], [5.224, 2.292, 15.021], [5.844, 6.501, 18.561], [5.759, 4.015, 11.534], [6.106, 9.028, 19.485], [10.884, 4.486, 18.937], [6.87, 9.114, 14.394], [4.078, 4.688, 15.322], [6.053, 1.204, 18.509], [9.6, 2.209, 12.349], [4.922, 5.512, 16.822], [7.753, 7.584, 15.202], [3.819, 9.662, 20.225], [3.157, 10.052, 11.039], [0.353, 2.644, 14.817], [4.463, 1.214, 17.127], [5.385, 5.478, 12.831]]}, "run_times": ["melt and quench of 2 cells with the learned potential PET-MAD, 64 runs (163 atoms): 2,090 to 4,747 s each on 4 vCPUs (AMD EPYC, Intel Xeon).", "r²SCAN relaxation, 121 runs (163 atoms): 178 to 1,068 s each on 16 vCPUs (AMD EPYC, Intel Xeon).", "HSE06 single point, 3 runs (163 atoms): 569 to 988 s each on 16 vCPUs (AMD EPYC, Intel Xeon)."]}